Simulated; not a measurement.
{"formula": "Pd2Te3", "space_group": "Cmcm", "property": "spin–orbit splittings at the band edges", "method": {"name": "r²SCAN with spin–orbit coupling", "program": "dft", "known_error": "In our tests on 11 semiconductors with no atom heavier than tellurium, r²SCAN's split-off energies were typically 5% under the measured ones (in Carrier and Wei, arXiv:cond-mat/0403409), while its gaps are usually too narrow, and its spin splittings have had only one test against measurement (Sakano et al., arXiv:1205.3005)."}, "notes": ["The bands, and so the gap, were made self-consistent with spin–orbit coupling, with no atom moved.", "The crystal has an inversion, which with time reversal keeps every level twofold, so no band's spins are split.", "Coordinates of k are in the reciprocal axes of the conventional cell.", "The remaining notes are on the crystal's structure and ground state.", "Without spin–orbit coupling, a narrow gap in r²SCAN+rVV10 of a compound of Sb, Te, Hg or Tl can be too wide as well as too narrow."], "caution": "The crystal's structure or ground state is in some doubt; see the notes after the results.", "structure": {"cell": {"a": 6.662, "b": 14.111, "c": 5.953}, "sites": [["Pd", "8d", 0.25, 0.25, 0], ["Te", "4c", 0, 0.1466, 0.25], ["Te", "8g", 0.207, 0.4009, 0.25]], "relaxed_in": "r²SCAN+rVV10", "starting_structure": "a calculated one from the Open Quantum Materials Database"}, "values": {"r²SCAN_gap_without_the_coupling_eV": 0.35, "r²SCAN_gap_with_the_coupling_eV": 0.33, "valence_top_at": "near k = (0.01, 0, 0.45)", "conduction_bottom_at": "zone-boundary point k = (0, 1, 0)", "valence_spin_splitting_meV": 0, "valence_spin_splitting_coefficient_α_eV_Å": 0, "conduction_spin_splitting_meV": 0, "conduction_spin_splitting_coefficient_α_eV_Å": 0}, "ground_state": {"method": "r²SCAN+rVV10", "program": "dft", "energy_above_hull_meV_per_atom": 89, "magnetic_order": "none"}, "notes_on_the_results": {"notes": ["Without the coupling, neither edge is a threefold level that lies clear of the other bands, so no split-off energy is given.", "The remaining notes are on the crystal's structure and ground state.", "Another structure of this formula, one from OQMD in space group P-3m1, lies 77 meV per atom below the crystal."]}, "run_times": {"this_property": ["r²SCAN single point, 2 runs (10 atoms): 12 s (36 k-points) and 26 s (160 k-points) on 4 vCPUs (Intel Xeon).", "r²SCAN single point with band energies (10 atoms, 96 k-points, bands at 97 k-points): 17 s on 16 vCPUs (Intel Xeon).", "r²SCAN single point with band energies, 2 runs (10 atoms, 96 k-points): 23 s (bands at 7 k-points) and 36 s (bands at 25 k-points) on 4 vCPUs (Intel Xeon).", "r²SCAN+SOC single point with band energies (10 atoms, 48 k-points, with a search for the band edges over many further k-points): 24 s on 16 vCPUs (Intel Xeon).", "Together these used 17 vCPU-minutes."]}}